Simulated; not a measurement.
{"formula": "Li5Sn2", "space_group": "R-3m", "property": "optical response and colour of a metal", "method": {"name": "r²SCAN", "program": "dft", "known_error": "In our tests on 21 metals, its reflectance near 633 nm missed the measured one by 4 percentage points in the median, but by 19 to 28 in copper, TiN and AuAl₂, and in an earlier test by 38 in VN."}, "notes": ["The spectrum is that of independent particles, without local fields or spin–orbit coupling. The free electrons' damping isn't calculated, but taken as 0.1 eV. The transitions between bands are smeared by 0.1 eV, and their lifetimes, which would smooth peaks and dips, are left out.", "A reflectance is a flat surface's at normal incidence, and the colour is that of its mirror reflection in daylight. They and ε are means over polarisations. The film is free-standing and has that mean ε, and the sunlight is AM1.5G. The sphere is far smaller than the wavelength, and a value for a range is a mean over photon energy. The dip is the lowest clear local minimum from 390 to 750 nm, and its place is only rough.", "The lowest plasmon is taken as the first energy at which ε₁ rises through zero with an ε₂ under 2, or under 5 if that zero is sharp. The strongest peak of energy loss can lie far higher. Over 8 eV ε₁ often grazes zero, so the plasmon can be many eV wide, and another zero could have counted. Its energy hasn't been tested against measurement."], "structure": {"cell": {"a": 4.713, "c": 19.692}, "sites": [["Li", "3a", 0, 0, 0], ["Li", "6c", 0, 0, 0.1455], ["Li", "6c", 0, 0, 0.2865], ["Sn", "6c", 0, 0, 0.4269]], "relaxed_in": "r²SCAN", "starting_structure": "a measured one from the Crystallography Open Database"}, "values": {"unscreened_plasma_energy_of_free_electrons_eV": 4.23, "least_unscreened_plasma_energy_over_polarisations_eV": 3.87, "polarisation_of_plasmon_and_onset": "across c", "lowest_plasmon_eV": 12.22, "interband_onset_eV": null, "reflectance_percent": {"450 nm": 42, "550 nm": 38, "633 nm": 33, "650 nm": 32}, "permittivity_at_633_nm": {"ε1": 7.2, "ε2": 12}, "dip_in_reflectance": {"wavelength_nm": 690, "reflectance_percent": 30}, "interband_ε2": {"0.5 eV": 10, "0.75 eV": 7.8, "1 eV": 9.1, "1.25 eV": 9.2, "1.5 eV": 10, "2 eV": 12, "3 eV": 16, "5 eV": 5.0}, "colour_CIELAB": {"L*": 68, "a*": -2, "b*": -6, "C*": 6}, "sunlight_absorbed_by_an_opaque_piece_percent": 54, "daylight_through_a_10_nm_film_percent": 34, "width_of_hyperbolic_range_eV": 0.0, "absorption_of_a_small_sphere_in_water_um2_per_um3": {"400 to 700 nm": 10, "700 to 1350 nm": 13}, "mean_interband_ε2_from_800_to_2500_nm": 9.2}, "ground_state": {"method": "r²SCAN", "program": "dft", "energy_above_hull_meV_per_atom": 0, "magnetic_order": "none"}, "notes_on_the_results": {"notes": ["The free electrons' plasma energy is 4.23 eV (4.4 across c and 3.9 along c). The plasmon is given for light polarised across c, where the crystal conducts best. That polarisation's ε₁ first rises through zero at 1.59 eV, but with an ε₂ of 4.9 that is too damped to count as a plasmon. With such a loss a zero counts only if its width is under a fifth of its energy, and this one's width is 0.67 eV. The lowest zero that is sharp, or has little loss, is the plasmon at 12.22 eV.", "Up to 8 eV, the mean ε₂ of the transitions between bands has a local peak of 19 at 3.2 eV. For light polarised across c, the ε₂ of the transitions between bands is already over 1 at 0.3 eV, the lowest energy that is looked at, so no onset is given. A clear window, in which it stays under 1 just above the plasmon, is looked for only where the plasmon lies under 5 eV.", "At 633 nm, by axis, ε is 5.5 + 4.0i across c and 11 + 28i along c. Depending on the polarisation, it reflects 22% across c and 55% along c, a contrast of 33 points.", "Between 0.5 and 5 eV, a small sphere of it in water absorbs with its most prominent peak at 1.55 eV, where its cross-section for each volume is 17 μm² per μm³ and ε is −0.58 + 5.4i for the polarisation that absorbs most. By 5 eV that cross-section has risen further, to 93. The sphere's plasmon needs ε₁ near −3.5 and a small ε₂.", "From 2.28 eV to 3.69 eV, ε₁ is negative for one polarisation and positive for another, and that is the widest of several such stretches. But to count as hyperbolic it has to be larger in size than ε₂ in both, and no such range is 0.05 eV wide. Within that stretch it comes nearest at 3.22 eV, where ε is 7.3 + 17i across c and −9.9 + 21i along c."]}, "run_times": {"this_property": ["r²SCAN single point with independent-particle optics (7 atoms, 500 k-points, 38 empty bands): 5.6 min on 4 vCPUs (AMD EPYC)."]}}